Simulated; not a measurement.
{"formula": "C10H12N2O4S", "space_group": "P-1", "property": "Bader charges", "method": {"name": "r²SCAN+rVV10, with Bader's analysis of the density", "program": "our DFT code", "known_error": "In our tests on over 100 crystals, our DFT code's and VASP's mean charges of an element differed by 0.01 e in the median, and by about 0.3 e at most, in perchlorates, where our DFT code's match a calculation with all the electrons."}, "notes": ["Sites are numbered by element in the order of the structure's list, and are given only where an element's atoms differ by 0.05 e or more.", "A Bader charge is not an oxidation state: in a salt it's usually smaller, and in an alloy it also counts how the atoms share the space.", "Our own script averages the atoms' charges, and gives any maximum of the density on a bond between two like atoms of a non-metal or metalloid to those atoms.", "The remaining notes are on the crystal's structure and ground state.", "In a crystal of molecules, the gap in r²SCAN+rVV10 was typically 35 to 45% narrower than by G₀W₀ in our tests."], "structure": {"cell": {"a": 7.758, "b": 8.437, "c": 8.907, "alpha": 94.19, "beta": 112.04, "gamma": 91.54}, "sites": [["C", "2i", 0.1103, 0.2162, 0.4535], ["C", "2i", 0.1718, 0.3552, 0.8431], ["C", "2i", 0.2213, 1.0023, 0.9844], ["C", "2i", 0.2402, 0.4752, 0.3476], ["C", "2i", 0.2743, 0.5329, 0.0785], ["C", "2i", 0.2816, 0.5753, 0.2429], ["C", "2i", 0.3401, 0.6694, 0.5634], ["C", "2i", 0.3448, 0.7331, 0.3085], ["C", "2i", 0.3704, 0.858, 0.2068], ["C", "2i", 0.3737, 0.7821, 0.4663], ["H", "2i", 0.028, 0.2983, 0.4946], ["H", "2i", 0.0341, 0.1003, 0.4125], ["H", "2i", 0.0732, 0.2526, 0.796], ["H", "2i", 0.08, 0.0071, 0.8968], ["H", "2i", 0.1231, 0.4528, 0.7671], ["H", "2i", 0.244, 0.2035, 0.5511], ["H", "2i", 0.2706, 0.1187, 0.0505], ["H", "2i", 0.3103, 0.3261, 0.8496], ["H", "2i", 0.3143, 0.9621, 0.9256], ["H", "2i", 0.3485, 0.6379, 0.7949], ["H", "2i", 0.4173, 0.9038, 0.5167], ["H", "2i", 0.4243, 0.8246, 0.7648], ["O", "2i", 0.1756, 0.398, 0.0042], ["O", "2i", 0.209, 0.8892, 0.094], ["O", "2i", 0.3534, 0.6153, 0.0133], ["O", "2i", 0.4825, 0.0682, 0.766], ["N", "2i", 0.2704, 0.5208, 0.502], ["N", "2i", 0.3753, 0.7117, 0.7205], ["S", "2i", 0.1385, 0.2816, 0.276]], "relaxed_in": "r²SCAN+rVV10", "starting_structure": "a measured one from the Crystallography Open Database"}, "values": {"mean_charges_e": {"C": 0.56, "H": 0.14, "O": -1.2, "N": -1.3, "S": 0.15}, "charges_of_unlike_sites_e": {"C1": -0.14, "C2": 0.41, "C3": 0.41, "C4": 0.47, "C5": 1.61, "C6": 0.03, "C7": 1.14, "C8": -0.03, "C9": 1.69, "C10": -0.01, "H1": 0.07, "H2": 0.04, "H3": 0.05, "H4": 0.06, "H5": 0.06, "H6": 0.09, "H7": 0.07, "H8": 0.09, "H9": 0.07, "H10": 0.5, "H11": 0.08, "H12": 0.47, "O1": -1.15, "O2": -1.15, "O3": -1.23, "O4": -1.25}, "mean_basin_volumes_Å3": {"C": 8.3, "H": 5.6, "O": 14.8, "N": 16.1, "S": 24.3}}, "ground_state": {"method": "r²SCAN+rVV10", "program": "our DFT code", "energy_above_hull_meV_per_atom": 210, "magnetic_order": "none"}, "notes_on_the_results": {"notes": ["The remaining notes are on the crystal's structure and ground state.", "Its volume ends 8% smaller than in the measured structure from which it began. The calculation leaves out thermal and zero-point expansion."]}, "run_times": {"this_property": ["Our DFT code, r²SCAN+rVV10 single point with Bader charges (58 atoms, 80 k-points): 33 s on 16 vCPUs (AMD EPYC)."]}}